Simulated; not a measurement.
{"formula": "TlBiSe2", "space_group": "R-3m", "property": "lattice thermal conductivity", "of": {"temperature_K": 600}, "method": {"name": "the phonons' Boltzmann equation with three-phonon, four-phonon and isotope scattering, and wave-like tunnelling between branches, on forces from r²SCAN+rVV10", "program": "The DFT code, phono3py 4.13 and FourPhonon 1.3, with our own scripts for the force constants", "known_error": "In our tests near 300 K, some in PBEsol, crystals that were too anharmonic for this method or had imaginary modes came out at 0.3 to 4 times the measured value."}, "notes": ["The crystal is taken as perfectly ordered, and any mixing of its elements on one kind of site, as in a solid solution, would usually lower the conductivity, and greatly if their masses differ widely.", "Wavevectors q are in the reciprocal axes of the conventional cell.", "The vibrations are calculated without spin–orbit coupling, which can shift them with such heavy atoms.", "The remaining notes are on the crystal's structure and ground state.", "The ground state's two gaps alone don't show whether spin–orbit coupling has inverted the bands.", "Without spin–orbit coupling, the gap in r²SCAN+rVV10 of a compound of Pb, Bi or Po can be far wider than the real one, as it is in PbTe and Bi₂Te₃.", "With spin–orbit coupling a gap in r²SCAN+rVV10 is usually too narrow, unless the bands are inverted, so it needn't be nearer the real one than the gap without."], "caution": "Some of these results are doubtful; see the notes after them.", "values": {"conductivity_W_per_m_K": null}, "structure": {"cell": {"a": 4.248, "c": 22.634}, "sites": [["Tl", "3a", 0, 0, 0], ["Bi", "3b", 0, 0, 0.5], ["Se", "6c", 0, 0, 0.2396]], "relaxed_in": "r²SCAN+rVV10", "starting_structure": "a calculated one from the Materials Project"}, "measured": ["The measured thermal conductivity of the lattice is 1.1 W/(m K), the lattice's part, at 300 K (Maria et al., Journal of the American Chemical Society, 2023).", "Defects scatter too, so a real sample's value tends to lie below a perfect crystal's."], "ground_state": {"method": "r²SCAN+rVV10", "program": "dft", "energy_above_hull_meV_per_atom": 0, "magnetic_order": "none"}, "notes_on_the_results": {"notes": ["The conductivity isn't settled, since in displacements as large as thermal motion's at 600 K the cubic forces are 34.5% of the harmonic ones, and we trust force constants of the lattice at rest only up to 30%. The fitted force constants give no imaginary phonon.", "Its phonons' widths are on average 14.8% of their frequencies, where we trust this perturbation theory only up to 8%. The solution itself came to 0.60 W/(m K), as a mean over directions. That and the figures below may be far off, and count as no values. In our tests, crystals that were too anharmonic mostly came out at 0.4 to 0.9 times their measured conductivities, but CuI at 4 times. The force constants were fitted to the forces in 108 randomly displaced supercells, with Born charges found by perturbation theory with r²SCAN.", "By direction, the solution came to 0.65 W/(m K) in the plane of a and b, and 0.51 along c.", "The heat capacity is 1.40 MJ/(m³ K). In displacements as large as classical thermal motion's, the cubic forces are 35% of the harmonic ones. The strongest bonds set that figure, which says little of a loosely held atom. Over all the modes, most of which carry little heat, the phonons' widths are on average 14.8% of their frequencies. Four-phonon collisions make 24% of the scattering of those that carry the heat.", "Half of the heat is carried by phonons below 28 cm⁻¹, and nine tenths below 107, in a spectrum that reaches 168. Half is carried by free paths of over 4.5 nm, in modes that hold 2.5% of the heat capacity. Half is carried by phonons that are faster than 1.4 km/s, and half by those that live longer than 3.2 ps. These medians follow whichever modes still carry the heat, so more scattering can raise them.", "By frequency, in steps of 20 cm⁻¹ from zero, the shares of the heat are 31, 38, 7, 7, 4 and 8%, with 4% above 120. By branch, counted from the lowest at each wavevector, the first 6 carry 34, 22, 14, 2, 8 and 4%, and the other 6 together 16%.", "These are the 8 modes with the largest shares of the heat on this mesh of 3,969 wavevectors, each with its number of equivalent wavevectors, its frequency, speed and lifetime, and their joint share: branch 2 at q = (1/21, 0, 0), ×6, 8 cm⁻¹, 2.0 km/s, 34 ps, 2.9%; branch 3 at q = (1/21, 0, 0), ×6, 14 cm⁻¹, 3.3 km/s, 12 ps, 2.8%; branch 1 at q = (0, 1/21, 1/3), ×6, 9 cm⁻¹, 1.6 km/s, 46 ps, 2.5%; branch 2 at q = (1/21, 0, 1/3), ×6, 9 cm⁻¹, 1.6 km/s, 46 ps, 2.4%; branch 1 at q = (1/21, 0, 0), ×6, 8 cm⁻¹, 2.0 km/s, 26 ps, 2.3%; branch 3 at q = (0, 0, 1/3), ×2, 13 cm⁻¹, 2.6 km/s, 27 ps, 1.7%; branch 3 at q = (0, 1/21, 1/3), ×6, 18 cm⁻¹, 2.7 km/s, 9.2 ps, 1.4%; branch 2 at q = (1/21, 1/21, 1/3), ×12, 14 cm⁻¹, 1.9 km/s, 11 ps, 1.4%. The modes nearest Γ also stand for the longer waves that the mesh misses, so their shares, and those of the lowest frequencies, depend on the mesh. The four-phonon rates are sampled at random, so the lifetime and share of a mode that is scattered mostly that way can be far off.", "It would be 24% higher without four-phonon scattering, the same with one isotope of each element, and 1% lower by relaxation times, which treat every collision as resisting the flow. Tunnelling between modes gives 31% of it, or 0.19 W/(m K), which is left out of the shares of the heat above. Our own correction for the longest sound waves, which phono3py's mesh samples poorly, gives 6% of the conductivity. In grains of 100 nm, whose walls scatter every phonon, it is 0.55 W/(m K), or 92% as much. That includes 0.19 W/(m K) of tunnelling, which was calculated again with the walls' scattering added to the modes' widths. Of the heat in those grains, tunnelling aside, half is carried below 30 cm⁻¹ and nine tenths below 108, and the lowest three branches carry 66%. With tunnelling, the conductivity within such a grain is 0.61 W/(m K) along a, 0.61 along b and 0.45 along c. Tunnelling isn't calculated again for the mean values without four-phonon scattering and with one isotope of each element, but is held at 0.19 W/(m K).", "By the fitted force constants, the lowest optical mode at Γ is 44 cm⁻¹, moving the atoms mostly perpendicular to c, with 61% of its kinetic energy on Tl and 33% on Bi; and the lowest mode of the waves that double the cell, at q = (0, 0, 3/2), is 29 cm⁻¹, moving the atoms mostly perpendicular to c, with 79% of its kinetic energy on Bi and 21% on Se. Under 40 cm⁻¹ the fit can be off by tens of cm⁻¹, and can hide a weak instability. A mode can be low because its atoms are heavy, so these shares needn't show which atom is held most loosely.", "At 600 K its phonons are strongly damped. Heat then also shifts their frequencies, which is left out, and can change the value by a third or more.", "A separate calculation of its harmonic spectrum, by frozen waves, found no imaginary mode at its own wavevectors."]}, "run_times": {"this_property": ["Drawing of randomly displaced supercells: 1 s on 4 vCPUs (Intel Xeon).", "r²SCAN+rVV10 single point, 112 runs: from 8 s (16 atoms, 3×3×3 k-mesh) to 55 s (32 atoms, 60 k-points) on 16 vCPUs (AMD EPYC), summing to 36 min.", "r²SCAN DFPT permittivity and Born charges with their ground state (4 atoms, 392 k-points, further k-points of its own for the field's response): 33 s on 16 vCPUs (AMD EPYC).", "phono3py and FourPhonon, phonon Boltzmann transport with three-phonon scattering and randomly sampled four-phonon processes, after a fit of force constants to given forces (4 atoms, 3,969 three-phonon q-points): 3.7 min on 16 vCPUs (Intel Xeon).", "Together these used 11 vCPU-hours."]}}